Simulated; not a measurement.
{"formula": "NiSc2TiO6", "space_group": "R3", "property": "electronic permittivity and Born charges", "method": {"name": "HSE06 perturbation theory, with the ions held, on the structure from r²SCAN+U (U = 2.4 eV on Ni and 1.4 eV on Ti), in its magnetic order", "program": "dft", "known_error": "In our tests of HSE06 on 15 magnetic insulators, beside four in which it gave no value or didn't finish, the electronic permittivity was typically 6% from the measured one, and no crystal's mean error was much over 10%, except in two compounds of Eu, whose values were 20 and 51% too high."}, "notes": ["The indices and the reflectance, at normal incidence, hold well below the gap and above the vibrations, and the polarisability is by Clausius and Mossotti's relation. A single permittivity is a mean over directions, and the single index and the reflectance follow from the mean electronic permittivity. The principal indices are listed lowest first, and the birefringence is their spread.", "Tensors have x along a and y in the plane of a and b, and a Born tensor is that of the atom at its site's listed position, with a row for each direction of the field. An element's sites are numbered in the structure's order.", "The structure's stability wasn't tested in HSE06.", "The remaining notes are on the crystal's structure and ground state.", "In our tests on oxides of divalent Mn or Ni, the gap in r²SCAN with a U was mostly too narrow, by up to 1.8 eV.", "r²SCAN+U can choose the wrong magnetic order, or give one to a crystal that really has none."], "structure": {"cell": {"a": 5.196, "c": 13.939}, "sites": [["Ni", "3a", 0, 0, 0], ["Sc", "3a", 0, 0, 0.2104], ["Sc", "3a", 0, 0, 0.7069], ["Ti", "3a", 0, 0, 0.4992], ["O", "9b", 0.0084, 0.371, 0.7697], ["O", "9b", 0.0099, 0.7124, 0.599]], "relaxed_in": "r²SCAN+U (U = 2.4 eV on Ni and 1.4 eV on Ti)", "starting_structure": "a calculated one from the Alexandria database"}, "values": {"electronic_permittivity": 4.59, "refractive_index": 2.14, "principal_refractive_indices": [2.109, 2.158, 2.158], "birefringence": 0.049, "reflectance_below_the_gap": 0.132, "electronic_polarisability_Å3_per_formula_unit": 14.1, "electronic_permittivity_tensor": [[4.66, 0, 0], [0, 4.66, 0], [0, 0, 4.45]], "born_charges_e": [{"site": "Ni", "mean": 2.23, "tensor": [[2.21, 0.23, 0], [-0.23, 2.21, 0], [0, 0, 2.29]]}, {"site": "Sc1", "mean": 3.79, "tensor": [[4.17, -0.1, 0], [0.1, 4.17, 0], [0, 0, 3.05]]}, {"site": "Sc2", "mean": 4.0, "tensor": [[3.89, -0.2, 0], [0.2, 3.89, 0], [0, 0, 4.21]]}, {"site": "Ti", "mean": 5.21, "tensor": [[5.38, -0.05, 0], [0.05, 5.38, 0], [0, 0, 4.87]]}, {"site": "O1", "mean": -2.6, "tensor": [[-3.27, -0.13, 0.91], [-0.22, -2.2, -0.28], [1.11, -0.38, -2.32]]}, {"site": "O2", "mean": -2.48, "tensor": [[-2.04, 0.19, -0.53], [0.2, -2.92, -0.08], [-0.52, -0.1, -2.49]]}]}, "ground_state": {"method": "r²SCAN+U", "program": "dft", "energy_above_hull_meV_per_atom": 24, "magnetic_order": "antiferromagnetic"}, "run_times": {"this_property": ["HSE06 single point (20 atoms, 16 k-points, spin-polarised): 12 s on 16 vCPUs (AMD EPYC).", "HSE06 DFPT permittivity and Born charges with their ground state (20 atoms, 16 k-points, further k-points of its own for the field's response, spin-polarised): 4.7 min on 16 vCPUs (Intel Xeon).", "Together these used 78 vCPU-minutes."]}}